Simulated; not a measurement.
{"formula": "SrCaSi", "space_group": "Pnma", "property": "vacancy", "of": {"defect": "Si vacancy", "charge": 0}, "method": {"name": "r²SCAN supercell, relaxed in a fixed cell", "program": "dft", "known_error": "In 25 pure metals the vacancy's energy was 0.3 eV from the measured one on average and up to 1.1 eV off, and five vacancies other than O's in compounds with a gap were 0.2 to 1.1 eV too low; no alloy or metallic compound was checked, and of magnetic compounds only two oxides, whose O vacancies were 0.3 and 0.9 eV too high."}, "notes": ["It is in a supercell of 72 atoms that repeats every 12.2 Å.", "In the compound the chemical potential of Si is at most its element's, and wherever it is lower, the vacancy costs less by as much.", "This functional tends to spread electrons that may really be localised, with a distortion and a deep level, and no starting structure was made to localise a single one.", "Only the neutral defect was calculated, though in a crystal with a gap a charged one may cost less."], "caution": "Some of these results are doubtful; see the notes after them.", "structure": {"cell": {"a": 8.098, "b": 4.933, "c": 9.097}, "sites": [["Sr", "4c", 0.0222, 0.25, 0.1794], ["Ca", "4c", 0.1475, 0.25, 0.5744], ["Si", "4c", 0.2681, 0.25, 0.895]], "relaxed_in": "r²SCAN", "starting_structure": "a measured one from the Crystallography Open Database"}, "values": {"formation_energy_with_its_atom_put_in_its_element_eV": 2.64, "the_same_with_no_atom_moved_eV": 2.99, "element_as": "Si (space group Fd-3m)", "change_of_net_moment_muB": null}, "ground_state": {"method": "r²SCAN", "program": "dft", "energy_above_hull_meV_per_atom": 0, "magnetic_order": "none"}, "notes_on_the_results": {"notes": ["Relaxing moves the nearest atoms: 4 Ca by under 0.01 Å; 5 Sr by 0.06 to 0.17 Å outwards.", "It has no moment. A state with 1.4 μB lies 0.21 eV lower in this cell. It was set aside, since it lies higher once each has its estimated correction for band filling. That estimate is rough for such a vacancy, so its moment is unsure. The crystal's gap in r²SCAN is 0.69 eV, and the vacancy leaves 2.0 electrons in the conduction band or near it. Electrons or holes crowd the band of so small a cell, and an estimate of that, 0.48 eV, has been taken off the energy. Even so, the vacancy's energy can lie 0.5 eV from a lone one's.", "A learned potential (PET-OMat) gave DFT its first guess, and found no other low minimum by pushing the atoms around this vacancy.", "The remaining notes are on the crystal's structure and ground state.", "At its size, the gap in r²SCAN is typically 20 to 40% too narrow, by our tests, and can be under half the real one."]}, "run_times": {"this_property": ["The learned potential PET-OMat, relaxations of a supercell with a vacancy (71 atoms, 1 defect position): 40 s on 16 vCPUs (AMD EPYC).", "r²SCAN relaxation in a fixed cell, 3 runs (8 k-points, 4 steps): from 38 s (71 atoms) to 2.4 min (71 atoms, spin-polarised) on 16 vCPUs (AMD EPYC), summing to 3.8 min.", "r²SCAN single point, 4 runs (71 atoms): from 32 s (8 k-points) to 2.3 min (8 k-points, spin-polarised) on 16 vCPUs (AMD EPYC), summing to 5.6 min.", "r²SCAN single point, 2 runs (12 atoms): 9 s (48 k-points) and 16 s (162 k-points) on 4 vCPUs (AMD EPYC).", "Together these used 2.7 vCPU-hours.", "Its runs, timed or not, include those on the perfect crystal, but not any shared ones behind its element's energy."]}}